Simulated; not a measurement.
{"series": "Ions by the loss of Cl from RuCl2(CO)ₙ, in the gas", "what_changes": "the number of CO ligands, n", "about": "These values are gathered from the members' own records, and the series may have further members that aren't given here. A pair of members is compared in the methods that have both. The methods disagree on it if two put it in opposite orders, each by more than any stated margin, and it's otherwise too close to tell if one is within that margin. Signs are counted likewise. A percentage is null where the mean size is within the margin. Agreement between methods doesn't show that they're right.", "quantities": [{"quantity": "the threshold at 0 K of dissociative attachment, with the electron on what is lost, in eV", "methods_and_checks": ["A threshold is the least energy that an electron has to bring for the parts at rest, with no barrier or resonance calculated, and a negative one means that the step gives out energy. Single points in PySCF, in a triple-zeta basis with diffuse functions (quadruple zeta for CCSD(T)), on ωB97X-D3(BJ) structures, with a shared spin–orbit shift and, unless the value is vertical, zero-point energy. A member may never have been made. Each ion has the lowest form that any start reached. Other isomers weren't searched for, and may lie lower. Thresholds of attachment aren't checked against measurements."], "members": [{"member": "e⁻ + RuCl2 → RuCl + Cl⁻", "ωB97M-V": 0.23, "PBE0-D3(BJ)": 0.48, "r²SCAN-D4": 0.65, "B2GP-PLYP-D3(BJ)": 0.41, "CCSD(T)": 0.53}, {"member": "e⁻ + RuCl2(CO) → RuCl(CO) + Cl⁻", "note": "The doublet of RuCl(CO) lies too close to its quartet to be sure of its spin.", "ωB97M-V": -0.18, "PBE0-D3(BJ)": -0.09, "r²SCAN-D4": 0.08, "B2GP-PLYP-D3(BJ)": -0.17, "CCSD(T)": -0.19}, {"member": "e⁻ + RuCl2(CO)2 → RuCl(CO)2 + Cl⁻", "ωB97M-V": -0.77, "PBE0-D3(BJ)": -0.69, "r²SCAN-D4": -0.59, "B2GP-PLYP-D3(BJ)": -0.7, "CCSD(T)": -0.7}, {"member": "e⁻ + RuCl2(CO)3 → RuCl(CO)3 + Cl⁻", "ωB97M-V": -0.7, "PBE0-D3(BJ)": -0.54, "r²SCAN-D4": -0.4, "B2GP-PLYP-D3(BJ)": -0.49}, {"member": "e⁻ + RuCl2(CO)4 → RuCl(CO)4 + Cl⁻", "ωB97M-V": -0.39, "PBE0-D3(BJ)": -0.48, "r²SCAN-D4": -0.51, "B2GP-PLYP-D3(BJ)": -0.45}], "agreement": {"margin": 0.05, "all methods": {"on_each_member's_sign": {"agree": 4, "disagree": 1}, "on_each_pair's_order": {"agree": 9, "disagree": 1}}, "PBE0-D3(BJ) against ωB97M-V": {"on_each_member's_sign": {"agree": 5, "disagree": 0}, "on_each_pair's_order": {"agree": 10, "disagree": 0}, "mean_difference": 0.098, "mean_absolute_difference_as_percent_of_the_mean_size": 29.5, "mean_absolute_difference_in_changes_between_members_as_percent_of_their_mean_size": 30.2}, "r²SCAN-D4 against ωB97M-V": {"on_each_member's_sign": {"agree": 4, "disagree": 1}, "on_each_pair's_order": {"agree": 9, "disagree": 1}, "mean_difference": 0.208, "mean_absolute_difference_as_percent_of_the_mean_size": 56.4, "mean_absolute_difference_in_changes_between_members_as_percent_of_their_mean_size": 47.6}, "B2GP-PLYP-D3(BJ) against ωB97M-V": {"on_each_member's_sign": {"agree": 5, "disagree": 0}, "on_each_pair's_order": {"agree": 9, "disagree": 0, "too_close_to_tell": 1}, "mean_difference": 0.082, "mean_absolute_difference_as_percent_of_the_mean_size": 23.3, "mean_absolute_difference_in_changes_between_members_as_percent_of_their_mean_size": 28.2}, "CCSD(T) against ωB97M-V": {"on_each_member's_sign": {"agree": 3, "disagree": 0}, "on_each_pair's_order": {"agree": 3, "disagree": 0}, "mean_difference": 0.12, "mean_absolute_difference_as_percent_of_the_mean_size": 32.2, "mean_absolute_difference_in_changes_between_members_as_percent_of_their_mean_size": 31.0}}}, {"quantity": "the threshold at 0 K of dissociative ionisation, in eV", "methods_and_checks": ["A threshold is the least energy that an electron has to bring for the parts at rest, with no barrier or resonance calculated, and a negative one means that the step gives out energy. Single points in PySCF, in a triple-zeta basis with diffuse functions (quadruple zeta for CCSD(T)), on ωB97X-D3(BJ) structures, with a shared spin–orbit shift and, unless the value is vertical, zero-point energy. A member may never have been made. Each ion has the lowest form that any start reached. Other isomers weren't searched for, and may lie lower. The check that follows covers only the members that are marked as within it. On 16 measured thresholds of dissociative ionisation (of halomethanes, three hydrides and three carbonyls), ωB97M-V is off by a mean of 0.25 eV (2.1%), which passes the limit of 3% that was set beforehand, as do its trends."], "members": [{"member": "e⁻ + RuCl2 → RuCl⁺ + Cl + 2 e⁻", "ωB97M-V": 12.11, "PBE0-D3(BJ)": 12.15, "r²SCAN-D4": 12.27, "B2GP-PLYP-D3(BJ)": 12.09, "CCSD(T)": 12.17}, {"member": "e⁻ + RuCl2(CO) → RuCl(CO)⁺ + Cl + 2 e⁻", "ωB97M-V": 11.85, "PBE0-D3(BJ)": 11.98, "r²SCAN-D4": 12.16, "B2GP-PLYP-D3(BJ)": 11.95, "CCSD(T)": 11.96}, {"member": "e⁻ + RuCl2(CO)3 → RuCl(CO)3⁺ + Cl + 2 e⁻", "ωB97M-V": 10.94, "PBE0-D3(BJ)": 11.01, "r²SCAN-D4": 11.13, "B2GP-PLYP-D3(BJ)": 11.06}, {"member": "e⁻ + RuCl2(CO)4 → RuCl(CO)4⁺ + Cl + 2 e⁻", "ωB97M-V": 10.72, "PBE0-D3(BJ)": 10.69, "r²SCAN-D4": 10.81, "B2GP-PLYP-D3(BJ)": 10.73}], "agreement": {"margin": 0.05, "all methods": {"on_each_member's_sign": {"agree": 4, "disagree": 0}, "on_each_pair's_order": {"agree": 6, "disagree": 0}}, "PBE0-D3(BJ) against ωB97M-V": {"on_each_member's_sign": {"agree": 4, "disagree": 0}, "on_each_pair's_order": {"agree": 6, "disagree": 0}, "mean_difference": 0.0525, "mean_absolute_difference_as_percent_of_the_mean_size": 0.6, "mean_absolute_difference_in_changes_between_members_as_percent_of_their_mean_size": 10.0}, "r²SCAN-D4 against ωB97M-V": {"on_each_member's_sign": {"agree": 4, "disagree": 0}, "on_each_pair's_order": {"agree": 6, "disagree": 0}, "mean_difference": 0.188, "mean_absolute_difference_as_percent_of_the_mean_size": 1.6, "mean_absolute_difference_in_changes_between_members_as_percent_of_their_mean_size": 13.6}, "B2GP-PLYP-D3(BJ) against ωB97M-V": {"on_each_member's_sign": {"agree": 4, "disagree": 0}, "on_each_pair's_order": {"agree": 6, "disagree": 0}, "mean_difference": 0.0525, "mean_absolute_difference_as_percent_of_the_mean_size": 0.5, "mean_absolute_difference_in_changes_between_members_as_percent_of_their_mean_size": 10.0}, "CCSD(T) against ωB97M-V": {"on_each_member's_sign": {"agree": 2, "disagree": 0}, "on_each_pair's_order": {"agree": 1, "disagree": 0}, "mean_difference": 0.085, "mean_absolute_difference_as_percent_of_the_mean_size": 0.7, "mean_absolute_difference_in_changes_between_members_as_percent_of_their_mean_size": 19.2}}}, {"quantity": "the threshold at 0 K of dissociative attachment, with the electron on what remains, in eV", "methods_and_checks": ["A threshold is the least energy that an electron has to bring for the parts at rest, with no barrier or resonance calculated, and a negative one means that the step gives out energy. Single points in PySCF, in a triple-zeta basis with diffuse functions (quadruple zeta for CCSD(T)), on ωB97X-D3(BJ) structures, with a shared spin–orbit shift and, unless the value is vertical, zero-point energy. A member may never have been made. Each ion has the lowest form that any start reached. Other isomers weren't searched for, and may lie lower. Thresholds of attachment aren't checked against measurements."], "members": [{"member": "e⁻ + RuCl2 → RuCl⁻ + Cl", "ωB97M-V": 2.57, "PBE0-D3(BJ)": 2.67, "r²SCAN-D4": 2.71, "B2GP-PLYP-D3(BJ)": 2.52, "CCSD(T)": 2.48}, {"member": "e⁻ + RuCl2(CO) → RuCl(CO)⁻ + Cl", "ωB97M-V": 0.98, "PBE0-D3(BJ)": 0.98, "r²SCAN-D4": 1.07, "B2GP-PLYP-D3(BJ)": 0.64, "CCSD(T)": 0.8}, {"member": "e⁻ + RuCl2(CO)3 → RuCl(CO)3⁻ + Cl", "ωB97M-V": 0.33, "PBE0-D3(BJ)": 0.2, "r²SCAN-D4": 0.19, "B2GP-PLYP-D3(BJ)": -0.22}, {"member": "e⁻ + RuCl2(CO)4 → RuCl(CO)4⁻ + Cl", "ωB97M-V": 0.56, "PBE0-D3(BJ)": 0.27, "r²SCAN-D4": 0.18, "B2GP-PLYP-D3(BJ)": 0.01}], "agreement": {"margin": 0.05, "all methods": {"on_each_member's_sign": {"agree": 2, "disagree": 1, "too_close_to_tell": 1}, "on_each_pair's_order": {"agree": 5, "disagree": 0, "too_close_to_tell": 1}}, "PBE0-D3(BJ) against ωB97M-V": {"on_each_member's_sign": {"agree": 4, "disagree": 0}, "on_each_pair's_order": {"agree": 6, "disagree": 0}, "mean_difference": -0.08, "mean_absolute_difference_as_percent_of_the_mean_size": 11.7, "mean_absolute_difference_in_changes_between_members_as_percent_of_their_mean_size": 18.2}, "r²SCAN-D4 against ωB97M-V": {"on_each_member's_sign": {"agree": 4, "disagree": 0}, "on_each_pair's_order": {"agree": 5, "disagree": 0, "too_close_to_tell": 1}, "mean_difference": -0.0725, "mean_absolute_difference_as_percent_of_the_mean_size": 16.9, "mean_absolute_difference_in_changes_between_members_as_percent_of_their_mean_size": 25.1}, "B2GP-PLYP-D3(BJ) against ωB97M-V": {"on_each_member's_sign": {"agree": 2, "disagree": 1, "too_close_to_tell": 1}, "on_each_pair's_order": {"agree": 6, "disagree": 0}, "mean_difference": -0.372, "mean_absolute_difference_as_percent_of_the_mean_size": 33.6, "mean_absolute_difference_in_changes_between_members_as_percent_of_their_mean_size": 23.9}, "CCSD(T) against ωB97M-V": {"on_each_member's_sign": {"agree": 2, "disagree": 0}, "on_each_pair's_order": {"agree": 1, "disagree": 0}, "mean_difference": -0.135, "mean_absolute_difference_as_percent_of_the_mean_size": 7.6, "mean_absolute_difference_in_changes_between_members_as_percent_of_their_mean_size": 5.7}}}]}